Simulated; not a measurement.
{"formula": "KSb2Cl7", "space_group": "P-1", "property": "refractive index and optical absorption", "method": {"name": "r²SCAN+rVV10 by independent particles, moved to HSE06's gap, without excitons, local fields, phonons or spin–orbit coupling", "program": "dft", "known_error": "In our tests on 54 crystals with direct gaps over 1.2 eV, it missed the refractive index measured below the gap by 3% on average, while Abbe numbers were about a quarter too high, and absorption near the edge was often only half the measured."}, "notes": ["If p, d or f levels of Sb form a band edge, spin–orbit coupling mixes them, which can brighten a weak or forbidden transition, though not one that parity forbids, and can shrink the spread between polarisations.", "The onsets rest on HSE06's gap, which is too narrow in such halides, and leave out excitons, which lower a real edge and so take back part of that error. In our tests on five, that gap lay from 1.5 eV under the measured edge of absorption to 0.3 above it.", "Coordinates of k are in the reciprocal axes of the conventional cell.", "The remaining notes are on the crystal's structure and ground state.", "The gap of a halide in r²SCAN+rVV10 is typically 25 to 35% too narrow, by our tests."], "caution": "Some of these results are doubtful; see the notes after them.", "structure": {"cell": {"a": 6.796, "b": 8.86, "c": 10.54, "alpha": 76.22, "beta": 74.95, "gamma": 72.85}, "sites": [["K", "2i", 0.0848, 0.1779, 0.1385], ["Sb", "2i", 0.2937, 0.6424, 0.1537], ["Sb", "2i", 0.4695, 0.2521, 0.5031], ["Cl", "2i", 0.0859, 0.2564, 0.81], ["Cl", "2i", 0.2534, 0.501, 0.9839], ["Cl", "2i", 0.2215, 0.3349, 0.3377], ["Cl", "2i", 0.2585, 0.8524, 0.3291], ["Cl", "2i", 0.2962, 0.9501, 0.6236], ["Cl", "2i", 0.3365, 0.8718, 0.9764], ["Cl", "2i", 0.3231, 0.565, 0.6362]], "relaxed_in": "r²SCAN+rVV10", "starting_structure": "a guess, made by putting other elements into another crystal's structure, and relaxing or resizing it with learned potentials"}, "values": {"refractive_index_at_long_wavelengths": 1.97, "electronic_permittivity": 3.88, "refractive_index_at_589_nm": 2.04, "refractive_index_at_589_nm_by_polarisation": {"at 40° from a": 1.99, "at 55° from b": 2.04, "at 36° from b": 2.08}, "birefringence_at_long_wavelengths": 0.073, "birefringence_at_589_nm": 0.087, "abbe_number": 19, "onset_of_direct_absorption_at_1_per_μm_eV": 4.38, "onset_above_band_gap_eV": 0.1, "onset_of_direct_absorption_at_10_per_μm_eV": 4.55, "direct_absorption_at_589_nm_per_μm": 0, "efficiency_of_an_ideal_solar_cell_0.5_μm_thick_by_direct_absorption_percent": 0.0}, "ground_state": {"method": "r²SCAN+rVV10", "program": "dft", "energy_above_hull_meV_per_atom": 2, "magnetic_order": "none"}, "notes_on_the_results": {"notes": ["Every transition is moved up by 0.62 eV, which makes the least direct gap 4.35 eV, as in HSE06. The band gap in HSE06 is 4.28 eV, and without phonons nothing is absorbed between the two.", "The transition across r²SCAN+rVV10's least direct gap, at a point near k = (0.44, 0.51, 0.38), is weak: its Kane energy 2|p|²/m is 0.36 eV, as a mean over polarisations. The first transition at that point whose mean Kane energy is 1 eV or more lies 0.34 eV higher.", "Some polarisation reaches 1 per μm at 4.35 eV, and at 4.47 eV all of them do, a spread of 0.12 eV. The first polarisation lies at 37° from c and the last at 35° from b, 90° apart.", "Up to 11 eV, the mean ε₂, smoothed by 0.1 eV, has peaks of 6.6 at 5.8 eV, 5.3 at 6.8 eV and 2.5 at 8.6 eV.", "Spin–orbit coupling, which is left out, narrows the least direct gap by 0.08 eV, and may move the onsets by as much."]}, "run_times": {"this_property": ["HSE06 single point with band energies (20 atoms, 12 k-points, bands at 8 k-points): 17 s on 16 vCPUs (AMD EPYC).", "r²SCAN+rVV10 single point with independent-particle optics (20 atoms, 32 k-points, 190 bands, k·p interpolation between the k-points): 49 s on 16 vCPUs (Intel Xeon).", "r²SCAN+rVV10 single point with independent-particle optics (20 atoms, 32 k-points, 1 k-point for the optics, 50 empty bands): 36 s on 16 vCPUs (Intel Xeon).", "Together these used 27 vCPU-minutes."]}}